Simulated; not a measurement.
{"material": "amorphous SiO₂/largely crystalline HfO₂ with an oxide layer of 50% Y and 50% Zr", "family": "dipole layers between amorphous silica and largely crystalline hafnia", "design": {"dopant": "Y", "codopant": "Zr", "share": 50}, "added_cations_1e14_per_cm2": {"Y": 3.63, "Zr": 3.63}, "method": "Learned potentials made this structure. NEP89 quenched the two films, and PET-MAD relaxed them, and then, with every mass set to 25 u, melted the middle of the stack at 5000 K, held it at 3200 K for 4.5 ps, cooled it to 1400 K in 9 ps and then to 100 K, and relaxed it. r²SCAN at 500 eV (PAW, Γ point, dipole correction) then relaxed it for up to 12 steps, towards 0.12 eV/Å. Atoms tagged 0 stayed where the potentials put them, and those tagged 2 moved as one body. The undoped stacks' and crystalline oxides' values were calculated beforehand in the DFT code, with the same PAW files. A threshold shift is the vacuum step of a blank, which is the same stack with a layer of HfO₂, less this stack's.", "check_against_measurements": "This method missed its check: for six elements, differences between mean shifts were 0.32 V off, where 0.25 was allowed and predicting no change gives 0.44. That supports a large change's direction, and not its size. The other quantities are unchecked. Measured with Y alone, in other stacks: −0.14 V for 0.1 nm of its oxide, and −0.22 V for 0.7 nm (Zheng et al., IEEE Transactions on Electron Devices, 2022). No measured shift was compared for Zr.", "limits": "There is no silicon channel, gate metal or fixed charge, and the layer was put at the interface by hand. The potentials have no explicit long-range electrostatics. PET-MAD's energies favour large dipoles more than r²SCAN's do, so it probably exaggerates differences between layers. The slab's free faces can set its gap. The melt's height is fixed by an assumed volume for each oxide, which the added thickness mostly repeats.", "note": "This is one small glass. Its step scatters from glass to glass by 0.6 to 1.2 V, depending on the layer, so only the mean of many is a prediction. A state's shares are as the DFT code divides it among the atoms, and another division would give other shares.", "zero_of_the_shifts": "The blank only adds HfO₂ to HfO₂, which should shift nothing, yet its vacuum step lies 0.26 ± 0.05 V from that of the stack with no layer, for an unknown cause. So the zero of these shifts is unsure by about that much, and those from the blank were mostly more negative than the measured ones.", "threshold_shift_of_all_cells_V": {"mean": -0.286, "standard_error": 0.068, "cells": 128, "mean_from_the_stack_with_no_layer": -0.021}, "r2SCAN": {"vacuum_step_hafnia_less_silica_eV": -0.97, "slab_gap_eV": 4.274, "highest_filled_state_shares": {"Si": 0.0, "O": 0.95, "Hf": 0.04, "Y": 0.0, "Zr": 0.0}, "lowest_empty_state_shares": {"Si": 0.0, "O": 0.38, "Hf": 0.59, "Y": 0.01, "Zr": 0.02}, "threshold_shift_V": -0.27, "largest_force_left_eV_per_angstrom": 0.098, "dopants": {"Y": {"effective_coordination_number": 4.82, "oxygen_bond_angstrom": 2.211, "share_of_its_oxygens_on_Si": 0.41, "share_of_its_oxygens_on_Hf": 0.53}, "Zr": {"effective_coordination_number": 5.5, "oxygen_bond_angstrom": 2.096, "share_of_its_oxygens_on_Si": 0.38, "share_of_its_oxygens_on_Hf": 0.57}}, "Si_O_Si_bridges": 42, "oxygens_on_one_Si": 12, "O_O_bonds": 0}, "structure_from_the_learned_potentials": {"cell_angstrom": [10.5, 10.5, 29.0], "elements": "Si Si O O O O Si Si O Si Si Si O O Si O O O O O Si Si Si O Si Si O O Si Si O Si O O O O O Si Si O O O O O O O O O O O Si O Si O O O Si O O O Si O O O O O O O O Si Si O O O O O Hf Hf Hf O O O Hf O O O O O Hf O Hf O Hf O O O O Hf O O Hf O Hf Hf Hf O O Hf Hf O Hf O O O O O Hf O O O O O Hf Hf Hf O Hf O Hf O O O O O O Hf O O O O O Hf O Hf O Y Zr O O O Y O Zr O O O Zr O O O Y O O Y O Zr", "tags": "1110111010001000001010101001111100010000111001100100101001011110011001011121111112121222212121211222122211121122221211122121211222111122222211211111111111111111111111", "positions_angstrom": [[1.909, 0.426, 12.272], [7.975, 1.122, 8.978], [1.992, 5.741, 9.444], [2.651, 1.291, 7.087], [3.742, 9.447, 19.172], [7.611, 1.504, 12.414], [4.475, 8.298, 12.26], [8.625, 1.405, 5.978], [5.1, 6.795, 12.267], [2.862, 2.906, 7.018], [1.826, 6.92, 8.37], [10.411, 3.842, 5.928], [3.525, 8.234, 13.629], [6.499, 3.457, 7.251], [7.624, 4.631, 7.295], [4.256, 3.054, 6.096], [7.015, 5.874, 6.471], [8.949, 10.359, 5.555], [5.64, 9.38, 12.356], [7.37, 8.236, 5.429], [8.142, 2.19, 11.071], [3.783, 0.12, 7.124], [3.052, 4.565, 9.759], [3.461, 9.398, 6.093], [9.58, 6.81, 12.324], [7.291, 8.768, 8.636], [8.755, 1.414, 7.621], [9.016, 5.681, 13.452], [10.034, 4.456, 13.928], [8.27, 5.045, 10.408], [7.105, 2.268, 9.764], [4.286, 4.017, 13.998], [2.096, 7.242, 5.224], [6.136, 8.044, 7.745], [7.091, 1.838, 5.491], [0.49, 4.282, 12.656], [9.135, 4.276, 6.84], [0.604, 6.722, 5.712], [6.324, 7.329, 6.282], [3.176, 3.6, 8.476], [2.78, 3.532, 13.638], [1.184, 1.872, 12.245], [8.85, 3.632, 11.05], [7.843, 4.937, 8.859], [9.776, 2.42, 5.346], [7.494, 8.191, 10.088], [1.677, 8.366, 9.14], [1.421, 3.504, 6.511], [3.222, 7.095, 7.547], [9.384, 6.158, 10.845], [3.409, 7.758, 6.069], [8.639, 8.682, 7.676], [5.372, 5.404, 11.524], [4.869, 7.239, 5.56], [3.675, 8.42, 10.845], [10.0, 7.893, 5.446], [8.78, 8.806, 6.028], [2.226, 0.03, 10.714], [7.026, 10.352, 8.883], [6.93, 5.346, 11.22], [1.77, 3.358, 12.382], [5.089, 4.231, 12.601], [2.49, 3.736, 11.007], [5.224, 0.85, 6.9], [3.758, 9.966, 8.586], [0.556, 7.138, 12.851], [4.494, 5.174, 10.181], [0.204, 5.249, 5.091], [0.657, 6.54, 7.329], [2.837, 9.335, 9.801], [5.748, 2.313, 6.379], [8.968, 0.911, 10.313], [5.031, 2.738, 14.668], [3.538, 2.15, 19.514], [7.864, 2.475, 23.904], [0.872, 9.45, 20.398], [7.236, 2.328, 18.481], [4.64, 4.034, 19.707], [5.06, 7.736, 19.648], [1.276, 7.69, 18.241], [3.014, 1.874, 16.456], [2.614, 5.98, 23.897], [10.388, 7.84, 19.661], [10.305, 2.478, 23.846], [8.639, 1.263, 19.365], [7.866, 5.974, 23.899], [2.607, 9.479, 23.901], [10.259, 7.73, 21.89], [9.01, 7.727, 23.476], [6.442, 7.993, 18.137], [6.423, 9.475, 22.376], [8.68, 3.885, 18.625], [9.011, 0.724, 23.478], [0.744, 2.545, 20.066], [7.536, 4.221, 22.087], [2.299, 7.562, 15.82], [9.722, 9.42, 18.471], [3.757, 0.726, 23.477], [5.009, 0.725, 21.892], [7.539, 0.722, 22.09], [2.014, 2.454, 18.0], [5.01, 7.724, 21.89], [3.757, 7.728, 23.474], [3.76, 4.227, 23.478], [10.439, 0.646, 19.744], [3.882, 7.213, 17.698], [6.226, 7.929, 15.441], [1.174, 5.98, 22.37], [6.346, 9.619, 16.731], [6.213, 6.074, 20.228], [6.424, 5.974, 22.375], [7.538, 7.726, 22.088], [5.009, 4.225, 21.893], [10.261, 0.726, 21.891], [8.379, 5.609, 16.406], [10.306, 5.979, 23.844], [2.412, 5.94, 18.464], [4.187, 9.539, 16.299], [1.481, 0.386, 18.322], [2.287, 7.73, 22.082], [2.289, 0.729, 22.085], [6.041, 9.457, 20.344], [6.423, 2.472, 22.377], [10.122, 10.317, 16.698], [1.171, 9.479, 22.371], [5.953, 0.697, 18.092], [4.833, 0.557, 19.801], [10.302, 9.479, 23.846], [1.174, 2.478, 22.373], [2.612, 2.479, 23.902], [6.062, 2.393, 20.254], [3.263, 4.17, 18.13], [1.064, 5.982, 20.184], [5.904, 0.363, 15.105], [5.048, 9.475, 23.844], [9.011, 4.223, 23.474], [5.054, 2.475, 23.85], [5.056, 5.979, 23.85], [7.859, 9.475, 23.909], [2.288, 4.228, 22.087], [3.716, 5.961, 19.936], [10.19, 4.447, 19.778], [10.26, 4.224, 21.888], [2.556, 9.131, 17.466], [0.298, 4.799, 15.297], [8.277, 7.252, 14.99], [3.951, 0.855, 15.053], [8.168, 10.263, 16.221], [6.017, 4.076, 18.317], [10.462, 1.907, 16.985], [7.581, 9.612, 11.66], [1.494, 10.007, 15.867], [9.527, 3.784, 16.561], [9.086, 3.235, 14.426], [9.983, 8.514, 15.419], [0.749, 4.367, 18.028], [4.24, 7.287, 15.402], [8.581, 8.027, 12.76], [0.922, 9.888, 12.978], [9.125, 6.276, 19.539], [7.353, 5.865, 18.324], [7.74, 2.633, 16.565], [4.328, 5.368, 14.891], [7.149, 2.046, 14.575], [3.225, 0.588, 13.227], [1.19, 8.42, 14.308]]}, "structure_after_r2SCAN": {"cell_angstrom": [10.5, 10.5, 29.0], "elements": "Si Si O O O O Si Si O Si Si Si O O Si O O O O O Si Si Si O Si Si O O Si Si O Si O O O O O Si Si O O O O O O O O O O O Si O Si O O O Si O O O Si O O O O O O O O Si Si O O O O O Hf Hf Hf O O O Hf O O O O O Hf O Hf O Hf O O O O Hf O O Hf O Hf Hf Hf O O Hf Hf O Hf O O O O O Hf O O O O O Hf Hf Hf O Hf O Hf O O O O O O Hf O O O O O Hf O Hf O Y Zr O O O Y O Zr O O O Zr O O O Y O O Y O Zr", "tags": "1110111010001000001010101001111100010000111001100100101001011110011001011121111112121222212121211222122211121122221211122121211222111122222211211111111111111111111111", "positions_angstrom": [[1.787, 0.414, 12.181], [7.967, 1.127, 8.971], [1.964, 5.743, 9.443], [2.651, 1.291, 7.087], [3.508, 9.285, 19.061], [7.493, 1.438, 12.344], [4.407, 8.279, 12.264], [8.625, 1.405, 5.978], [4.921, 6.733, 12.304], [2.862, 2.906, 7.018], [1.826, 6.92, 8.37], [10.411, 3.842, 5.928], [3.438, 8.251, 13.619], [6.499, 3.457, 7.251], [7.624, 4.631, 7.295], [4.256, 3.054, 6.096], [7.015, 5.874, 6.471], [8.949, 10.359, 5.555], [5.625, 9.295, 12.381], [7.37, 8.236, 5.429], [8.067, 2.182, 11.052], [3.783, 0.12, 7.124], [2.99, 4.543, 9.761], [3.461, 9.398, 6.093], [9.537, 6.801, 12.302], [7.291, 8.768, 8.636], [8.755, 1.414, 7.621], [8.943, 5.705, 13.434], [9.869, 4.394, 13.85], [8.182, 5.063, 10.423], [7.061, 2.263, 9.725], [4.142, 3.923, 13.969], [2.096, 7.242, 5.224], [6.136, 8.044, 7.745], [7.091, 1.838, 5.491], [0.326, 4.243, 12.574], [9.135, 4.276, 6.84], [0.604, 6.722, 5.712], [6.324, 7.329, 6.282], [3.176, 3.6, 8.476], [2.624, 3.558, 13.559], [1.036, 1.846, 12.198], [8.706, 3.649, 11.098], [7.843, 4.937, 8.859], [9.776, 2.42, 5.346], [7.478, 8.186, 10.085], [1.657, 8.372, 9.113], [1.421, 3.504, 6.511], [3.222, 7.095, 7.547], [9.31, 6.162, 10.827], [3.409, 7.758, 6.069], [8.639, 8.682, 7.676], [5.285, 5.364, 11.559], [4.869, 7.239, 5.56], [3.621, 8.469, 10.854], [10.0, 7.893, 5.446], [8.78, 8.806, 6.028], [2.136, 0.066, 10.619], [7.026, 10.352, 8.883], [6.838, 5.408, 11.214], [1.617, 3.334, 12.318], [5.055, 4.162, 12.628], [2.365, 3.688, 10.953], [5.224, 0.85, 6.9], [3.758, 9.966, 8.586], [0.545, 7.078, 12.748], [4.426, 5.124, 10.215], [0.204, 5.249, 5.091], [0.657, 6.54, 7.329], [2.798, 9.355, 9.775], [5.748, 2.313, 6.379], [8.963, 0.957, 10.298], [4.788, 2.596, 14.626], [3.301, 1.964, 19.398], [7.591, 2.29, 23.768], [0.625, 9.263, 20.266], [7.007, 2.178, 18.338], [4.413, 3.866, 19.568], [4.845, 7.562, 19.515], [1.085, 7.527, 18.11], [2.9, 1.687, 16.444], [2.341, 5.795, 23.762], [10.162, 7.67, 19.502], [10.032, 2.293, 23.711], [8.414, 1.097, 19.197], [7.593, 5.789, 23.763], [2.334, 9.294, 23.766], [9.986, 7.546, 21.754], [8.737, 7.542, 23.341], [6.241, 7.822, 18.027], [6.15, 9.29, 22.241], [8.441, 3.727, 18.493], [8.738, 0.539, 23.343], [0.498, 2.353, 19.914], [7.264, 4.037, 21.952], [2.177, 7.443, 15.725], [9.506, 9.245, 18.319], [3.484, 0.541, 23.341], [4.737, 0.54, 21.756], [7.266, 0.538, 21.955], [1.78, 2.291, 17.89], [4.737, 7.539, 21.754], [3.485, 7.543, 23.338], [3.487, 4.042, 23.343], [10.186, 0.456, 19.624], [3.71, 7.031, 17.608], [6.107, 7.793, 15.351], [0.901, 5.795, 22.235], [6.213, 9.479, 16.628], [5.959, 5.874, 20.081], [6.151, 5.789, 22.24], [7.265, 7.541, 21.953], [4.737, 4.04, 21.758], [9.988, 0.541, 21.755], [8.255, 5.522, 16.307], [10.034, 5.794, 23.708], [2.186, 5.763, 18.345], [4.071, 9.352, 16.253], [1.196, 0.185, 18.15], [2.015, 7.545, 21.947], [2.016, 0.544, 21.95], [5.805, 9.278, 20.21], [6.15, 2.287, 22.241], [10.029, 10.166, 16.548], [0.898, 9.294, 22.236], [5.767, 0.527, 17.979], [4.614, 0.39, 19.668], [10.029, 9.294, 23.711], [0.901, 2.293, 22.238], [2.34, 2.294, 23.767], [5.828, 2.225, 20.116], [3.024, 3.991, 18.017], [0.821, 5.812, 20.049], [5.746, 0.269, 15.072], [4.776, 9.29, 23.709], [8.738, 4.038, 23.339], [4.782, 2.29, 23.715], [4.783, 5.794, 23.714], [7.586, 9.29, 23.774], [2.015, 4.043, 21.952], [3.464, 5.777, 19.819], [9.953, 4.288, 19.645], [9.987, 4.039, 21.753], [2.382, 8.958, 17.353], [0.171, 4.611, 15.221], [8.22, 7.271, 14.986], [3.746, 0.654, 15.019], [8.072, 9.928, 16.048], [5.778, 3.911, 18.162], [10.325, 1.784, 16.772], [7.551, 9.592, 11.663], [1.493, 9.949, 15.691], [9.335, 3.638, 16.441], [8.832, 3.228, 14.295], [10.032, 8.402, 15.353], [0.512, 4.206, 17.913], [4.136, 7.165, 15.384], [8.578, 8.042, 12.761], [0.808, 9.833, 12.831], [8.896, 6.11, 19.401], [7.131, 5.698, 18.181], [7.577, 2.424, 16.433], [4.214, 5.245, 14.898], [6.898, 2.0, 14.442], [3.102, 0.556, 13.133], [1.2, 8.375, 14.162]]}, "run_times": ["melt and quench of 2 cells with the learned potential PET-MAD, 64 runs (166 atoms): 2,063 to 6,118 s each on 4 vCPUs (AMD EPYC, Intel Xeon).", "r²SCAN relaxation, 128 runs (166 atoms): 125 to 1,102 s each on 16 vCPUs (AMD EPYC, Intel Xeon).", "HSE06 single point, 4 runs (166 atoms): 423 to 1,475 s each on 16 vCPUs (AMD EPYC, Intel Xeon)."]}